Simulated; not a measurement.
{"material": "amorphous SiO₂/largely crystalline HfO₂ with an oxide layer of 75% Ca and 25% Sc", "family": "dipole layers between amorphous silica and largely crystalline hafnia", "design": {"dopant": "Ca", "codopant": "Sc", "share": 25}, "added_cations_1e14_per_cm2": {"Ca": 5.44, "Sc": 1.81}, "method": "Learned potentials made this structure. NEP89 quenched the two films, and PET-MAD relaxed them, and then, with every mass set to 25 u, melted the middle of the stack at 5000 K, held it at 3200 K for 4.5 ps, cooled it to 1400 K in 9 ps and then to 100 K, and relaxed it. r²SCAN at 500 eV (PAW, Γ point, dipole correction) then relaxed it for up to 12 steps, towards 0.12 eV/Å. Atoms tagged 0 stayed where the potentials put them, and those tagged 2 moved as one body. The undoped stacks' and crystalline oxides' values were calculated beforehand in the DFT code, with the same PAW files. A threshold shift is the vacuum step of a blank, which is the same stack with a layer of HfO₂, less this stack's.", "check_against_measurements": "This method missed its check: for six elements, differences between mean shifts were 0.32 V off, where 0.25 was allowed and predicting no change gives 0.44. That supports a large change's direction, and not its size. The other quantities are unchecked. No measured shift was compared for Ca. Measured with Sc alone, in other stacks: −0.05 V for a whole film of its oxide, with fixed charge taken out (Adachi et al., ECS Transactions 11(4), 157, 2007).", "limits": "There is no silicon channel, gate metal or fixed charge, and the layer was put at the interface by hand. The potentials have no explicit long-range electrostatics. PET-MAD's energies favour large dipoles more than r²SCAN's do, so it probably exaggerates differences between layers. The slab's free faces can set its gap. The melt's height is fixed by an assumed volume for each oxide, which the added thickness mostly repeats.", "note": "This is one small glass. Its step scatters from glass to glass by 0.6 to 1.2 V, depending on the layer, so only the mean of many is a prediction. A state's shares are as the DFT code divides it among the atoms, and another division would give other shares.", "zero_of_the_shifts": "The blank only adds HfO₂ to HfO₂, which should shift nothing, yet its vacuum step lies 0.26 ± 0.05 V from that of the stack with no layer, for an unknown cause. So the zero of these shifts is unsure by about that much, and those from the blank were mostly more negative than the measured ones.", "threshold_shift_of_all_cells_V": {"mean": -0.64, "standard_error": 0.078, "cells": 128, "mean_from_the_stack_with_no_layer": -0.376}, "r2SCAN": {"vacuum_step_hafnia_less_silica_eV": -0.675, "slab_gap_eV": 4.466, "highest_filled_state_shares": {"O": 0.95, "Si": 0.0, "Hf": 0.05, "Ca": 0.0, "Sc": 0.0}, "lowest_empty_state_shares": {"O": 0.39, "Si": 0.01, "Hf": 0.59, "Ca": 0.01, "Sc": 0.0}, "threshold_shift_V": -0.895, "largest_force_left_eV_per_angstrom": 0.059, "dopants": {"Ca": {"effective_coordination_number": 4.89, "oxygen_bond_angstrom": 2.341, "share_of_its_oxygens_on_Si": 0.72, "share_of_its_oxygens_on_Hf": 0.44}, "Sc": {"effective_coordination_number": 4.4, "oxygen_bond_angstrom": 2.048, "share_of_its_oxygens_on_Si": 0.57, "share_of_its_oxygens_on_Hf": 0.57}}, "Si_O_Si_bridges": 39, "oxygens_on_one_Si": 18, "O_O_bonds": 0}, "structure_from_the_learned_potentials": {"cell_angstrom": [10.5, 10.5, 29.0], "elements": "O Si Si O O Si Si O O Si O O O O O O Si Si O O O O O Si O O O O O Si O O Si Si Si O O O O O Si O Si O O Si O Si O O O O O O Si Si Si O Si O Si O O O O O Si Si Si O O O O O O O Hf O O Hf Hf O Hf O Hf O O Hf O O O Hf O O Hf O Hf O O Hf O O O O Hf O O O Hf Hf O O O Hf O Hf O Hf O O O Hf O Hf O Hf O O O Hf O O Hf O O Hf O Hf O O O Hf O O O O Ca Ca Ca Sc Ca Sc O O Ca O Ca O O O O", "tags": "01110110100100100000110011110000010110001101001101000110001101001101100012212112121121211212222111121122221221122221211121122112121112212211212211111111111111111", "positions_angstrom": [[3.617, 1.126, 7.583], [1.566, 1.247, 11.029], [7.096, 2.225, 13.536], [8.372, 1.337, 10.54], [2.63, 7.328, 5.756], [7.394, 7.424, 11.732], [4.541, 5.621, 16.122], [6.095, 4.151, 5.993], [5.92, 6.8, 11.218], [1.507, 3.139, 6.379], [9.418, 0.23, 6.21], [1.775, 8.105, 10.212], [2.141, 4.634, 6.14], [0.182, 6.115, 6.202], [6.326, 2.87, 10.323], [10.441, 2.784, 6.047], [6.279, 2.517, 6.183], [1.749, 6.162, 6.532], [7.219, 9.412, 7.062], [8.988, 1.961, 8.133], [1.529, 2.291, 12.236], [7.539, 0.72, 13.276], [2.459, 2.173, 5.482], [8.832, 9.543, 7.163], [5.004, 4.136, 15.649], [4.392, 8.907, 10.96], [10.444, 8.207, 12.496], [2.575, 8.3, 12.735], [9.32, 8.074, 6.766], [2.61, 7.685, 8.852], [4.846, 8.746, 6.523], [6.202, 2.205, 7.782], [6.778, 5.261, 6.984], [3.902, 9.206, 12.556], [9.443, 6.507, 7.138], [0.328, 1.344, 9.937], [8.022, 3.197, 12.438], [1.699, 2.822, 7.974], [9.465, 6.393, 8.77], [7.808, 2.2, 5.732], [4.612, 10.487, 16.526], [8.763, 4.037, 10.044], [3.26, 8.761, 6.299], [0.347, 5.312, 10.928], [5.09, 1.649, 5.467], [9.194, 1.832, 6.508], [2.861, 1.544, 10.051], [1.309, 8.585, 11.728], [9.324, 9.931, 8.661], [7.518, 8.989, 11.445], [3.969, 6.852, 9.165], [2.619, 8.9, 7.777], [6.53, 4.688, 8.483], [5.93, 9.581, 16.348], [7.904, 2.946, 10.818], [3.077, 2.262, 8.61], [6.088, 8.315, 7.429], [6.265, 6.781, 6.939], [9.483, 5.556, 10.184], [4.87, 5.729, 17.719], [3.602, 1.123, 5.952], [2.947, 6.006, 16.193], [8.343, 5.433, 6.639], [1.749, 6.509, 8.14], [5.588, 2.526, 13.106], [9.513, 6.024, 19.471], [5.746, 3.326, 8.86], [9.428, 0.956, 9.294], [5.043, 7.646, 10.156], [5.972, 8.356, 9.062], [3.092, 10.142, 5.449], [4.138, 3.494, 8.71], [9.376, 9.858, 18.94], [0.312, 7.875, 21.527], [0.361, 9.626, 23.482], [4.234, 0.286, 18.173], [1.726, 9.624, 22.007], [5.211, 8.879, 13.422], [7.06, 4.276, 17.764], [6.975, 2.617, 22.026], [0.01, 7.843, 19.325], [5.564, 0.872, 21.537], [1.159, 4.938, 16.053], [6.917, 7.677, 17.864], [9.567, 4.368, 23.118], [3.226, 9.774, 16.119], [8.419, 9.622, 23.547], [0.258, 4.281, 19.31], [4.257, 5.974, 19.968], [8.087, 4.367, 21.739], [9.609, 2.656, 19.11], [6.975, 6.118, 22.025], [3.162, 9.622, 23.542], [8.421, 6.122, 23.547], [1.726, 2.623, 22.004], [1.296, 0.724, 17.79], [5.616, 7.672, 19.436], [6.696, 2.696, 20.01], [1.956, 4.499, 18.04], [6.978, 9.619, 22.021], [6.481, 9.597, 19.769], [4.868, 2.825, 18.339], [5.605, 2.618, 23.498], [5.56, 4.367, 21.539], [1.725, 6.124, 22.007], [2.841, 7.875, 21.723], [4.727, 1.476, 15.886], [8.09, 7.869, 21.734], [9.565, 7.87, 23.117], [6.283, 2.745, 16.689], [6.873, 6.052, 19.85], [5.561, 7.863, 21.539], [8.42, 2.617, 23.551], [9.567, 0.871, 23.116], [5.606, 6.116, 23.498], [7.992, 9.309, 17.437], [0.31, 4.373, 21.526], [5.827, 1.026, 19.34], [1.43, 9.561, 19.858], [10.038, 4.789, 17.304], [0.362, 2.624, 23.483], [2.416, 9.541, 17.992], [3.885, 8.196, 18.607], [4.308, 4.372, 23.12], [5.605, 9.62, 23.488], [2.917, 6.325, 18.488], [1.472, 6.236, 19.912], [2.844, 0.872, 21.721], [1.846, 3.329, 15.28], [4.309, 7.871, 23.12], [0.249, 5.798, 14.497], [9.378, 7.761, 17.588], [0.12, 1.008, 19.404], [2.84, 4.376, 21.723], [0.361, 6.122, 23.484], [8.333, 5.938, 17.728], [0.315, 0.877, 21.525], [4.31, 0.87, 23.118], [7.007, 1.054, 17.701], [1.543, 2.589, 19.888], [8.092, 0.87, 21.731], [5.645, 4.459, 19.4], [3.163, 2.623, 23.534], [3.163, 6.125, 23.539], [3.765, 0.296, 12.568], [5.351, 6.621, 15.169], [6.747, 5.057, 14.201], [5.966, 0.294, 11.639], [9.219, 10.119, 12.348], [9.312, 7.223, 14.572], [3.493, 2.097, 13.887], [6.387, 8.287, 14.837], [1.446, 7.771, 17.846], [7.564, 7.137, 13.354], [0.585, 4.262, 12.766], [8.366, 8.927, 15.449], [2.768, 2.424, 17.543], [1.172, 10.242, 11.59], [7.43, 2.876, 14.995], [8.442, 6.402, 11.09], [8.16, 6.089, 15.688]]}, "structure_after_r2SCAN": {"cell_angstrom": [10.5, 10.5, 29.0], "elements": "O Si Si O O Si Si O O Si O O O O O O Si Si O O O O O Si O O O O O Si O O Si Si Si O O O O O Si O Si O O Si O Si O O O O O O Si Si Si O Si O Si O O O O O Si Si Si O O O O O O O Hf O O Hf Hf O Hf O Hf O O Hf O O O Hf O O Hf O Hf O O Hf O O O O Hf O O O Hf Hf O O O Hf O Hf O Hf O O O Hf O Hf O Hf O O O Hf O O Hf O O Hf O Hf O O O Hf O O O O Ca Ca Ca Sc Ca Sc O O Ca O Ca O O O O", "tags": "01110110100100100000110011110000010110001101001101000110001101001101100012212112121121211212222111121122221221122221211121122112121112212211212211111111111111111", "positions_angstrom": [[3.617, 1.126, 7.583], [1.598, 1.154, 11.009], [7.236, 2.088, 13.426], [8.344, 1.307, 10.491], [2.63, 7.328, 5.756], [7.44, 7.317, 11.663], [4.499, 5.339, 15.833], [6.095, 4.151, 5.993], [5.965, 6.714, 11.14], [1.507, 3.139, 6.379], [9.418, 0.23, 6.21], [1.79, 8.057, 10.214], [2.141, 4.634, 6.14], [0.182, 6.115, 6.202], [6.335, 2.898, 10.312], [10.441, 2.784, 6.047], [6.279, 2.517, 6.183], [1.749, 6.162, 6.532], [7.219, 9.412, 7.062], [8.988, 1.961, 8.133], [1.584, 2.206, 12.197], [7.744, 0.609, 13.213], [2.459, 2.173, 5.482], [8.832, 9.543, 7.163], [4.941, 3.853, 15.341], [4.418, 8.833, 10.981], [10.494, 8.091, 12.49], [2.618, 8.208, 12.742], [9.32, 8.074, 6.766], [2.61, 7.685, 8.852], [4.846, 8.746, 6.523], [6.202, 2.205, 7.782], [6.778, 5.261, 6.984], [3.935, 9.132, 12.576], [9.443, 6.507, 7.138], [0.327, 1.284, 9.953], [8.097, 3.155, 12.37], [1.699, 2.822, 7.974], [9.465, 6.393, 8.77], [7.808, 2.2, 5.732], [4.571, 10.244, 16.287], [8.803, 3.972, 9.961], [3.26, 8.761, 6.299], [0.416, 5.226, 10.817], [5.09, 1.649, 5.467], [9.194, 1.832, 6.508], [2.87, 1.482, 10.015], [1.358, 8.499, 11.74], [9.324, 9.931, 8.661], [7.594, 8.873, 11.362], [3.969, 6.852, 9.165], [2.619, 8.9, 7.777], [6.53, 4.688, 8.483], [5.896, 9.348, 16.229], [7.918, 2.915, 10.753], [3.077, 2.262, 8.61], [6.088, 8.315, 7.429], [6.265, 6.781, 6.939], [9.531, 5.48, 10.13], [4.837, 5.428, 17.43], [3.602, 1.123, 5.952], [2.918, 5.755, 15.921], [8.343, 5.433, 6.639], [1.749, 6.509, 8.14], [5.728, 2.26, 12.944], [9.522, 5.754, 19.267], [5.746, 3.326, 8.86], [9.428, 0.945, 9.286], [5.062, 7.608, 10.145], [5.972, 8.356, 9.062], [3.092, 10.142, 5.449], [4.138, 3.494, 8.71], [9.368, 9.612, 18.772], [0.344, 7.603, 21.239], [0.393, 9.354, 23.194], [4.162, 0.056, 17.922], [1.758, 9.352, 21.719], [5.276, 8.829, 13.401], [7.023, 4.027, 17.507], [7.007, 2.345, 21.738], [0.021, 7.567, 19.085], [5.596, 0.6, 21.249], [1.116, 4.707, 15.848], [6.859, 7.393, 17.551], [9.599, 4.096, 22.83], [3.219, 9.503, 15.836], [8.451, 9.35, 23.26], [0.254, 4.011, 19.05], [4.268, 5.726, 19.686], [8.119, 4.095, 21.451], [9.621, 2.385, 18.876], [7.007, 5.846, 21.737], [3.194, 9.35, 23.254], [8.453, 5.85, 23.259], [1.758, 2.351, 21.717], [1.252, 0.434, 17.491], [5.591, 7.399, 19.142], [6.694, 2.429, 19.728], [1.942, 4.242, 17.791], [7.01, 9.347, 21.733], [6.505, 9.328, 19.415], [4.844, 2.56, 18.093], [5.637, 2.346, 23.21], [5.592, 4.095, 21.251], [1.757, 5.852, 21.719], [2.873, 7.602, 21.435], [4.721, 1.226, 15.65], [8.122, 7.597, 21.446], [9.597, 7.598, 22.829], [6.257, 2.498, 16.451], [6.887, 5.788, 19.54], [5.593, 7.591, 21.251], [8.452, 2.345, 23.263], [9.599, 0.599, 22.828], [5.638, 5.844, 23.21], [7.926, 9.1, 17.323], [0.342, 4.101, 21.238], [5.795, 0.779, 19.072], [1.461, 9.291, 19.573], [9.998, 4.544, 17.093], [0.394, 2.351, 23.195], [2.382, 9.258, 17.69], [3.87, 7.934, 18.312], [4.34, 4.099, 22.832], [5.637, 9.348, 23.2], [2.913, 6.065, 18.204], [1.491, 5.983, 19.638], [2.876, 0.6, 21.433], [1.79, 3.119, 15.062], [4.341, 7.598, 22.832], [0.205, 5.621, 14.336], [9.324, 7.524, 17.427], [0.128, 0.732, 19.136], [2.872, 4.104, 21.436], [0.393, 5.85, 23.196], [8.29, 5.702, 17.561], [0.347, 0.605, 21.238], [4.342, 0.598, 22.83], [7.0, 0.828, 17.462], [1.583, 2.306, 19.588], [8.124, 0.598, 21.443], [5.634, 4.188, 19.127], [3.195, 2.351, 23.246], [3.195, 5.853, 23.251], [3.758, 0.211, 12.545], [5.31, 6.345, 14.892], [6.826, 4.893, 14.005], [6.028, 0.144, 11.696], [9.315, 9.985, 12.251], [9.331, 7.1, 14.501], [3.559, 2.079, 13.747], [6.399, 8.023, 14.787], [1.414, 7.485, 17.547], [7.584, 7.028, 13.272], [0.541, 4.109, 12.641], [8.34, 8.762, 15.35], [2.72, 2.154, 17.34], [1.202, 10.153, 11.572], [7.51, 2.757, 14.875], [8.486, 6.258, 11.084], [8.13, 5.919, 15.514]]}, "run_times": ["melt and quench of 2 cells with the learned potential PET-MAD, 64 runs (161 atoms): 2,062 to 7,058 s each on 4 vCPUs (AMD EPYC, Intel Xeon).", "r²SCAN relaxation, 128 runs (161 atoms): 92 to 856 s each on 16 vCPUs (AMD EPYC, Intel Xeon).", "HSE06 single point, 4 runs (161 atoms): 427 to 442 s each on 16 vCPUs (AMD EPYC)."]}